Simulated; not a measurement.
{"formula": "Sr3GeO5", "space_group": "P-43m", "property": "relaxed structure and formation energy", "method": {"name": "r²SCAN", "program": "dft", "known_error": "On oxides and halides in our tests, it missed measured formation enthalpies by 0.07 eV per atom and volumes by 1% on average. Its competing phases and elements may have used any of our builds. Put on one zero, their energies agreed within 0.13 meV per atom in nine of ten, but about one magnetic run in fifty ended in another state."}, "notes": ["A learned potential took the relaxation's first steps, and DFT finished it. No distortion of lower symmetry was looked for, except any that an order of spins or orbitals brings, so the crystal may be unstable against one.", "The hull is built from a list of measured and predicted phases of these elements, in the same method. Most of those were relaxed by a learned potential and then loosely by DFT, which in a few left the potential's cell as it was.", "A label such as O1 counts that element's sites, in the structure's order.", "The formation energy is relative to fcc Sr (ferromagnetic in r²SCAN, unlike the real metal; the moments lower that metal by about 8 meV per Sr atom), diamond Ge and O₂ molecules.", "The gap in r²SCAN is typically 20 to 30% too narrow, by our tests."], "values": {"formation_energy_eV_per_atom": -2.723, "energy_above_hull_meV_per_atom": 74, "cohesive_energy_eV_per_atom": 5.33, "band_gap_eV": 2.88, "gap_is_direct": true, "least_direct_gap_eV": 2.88, "density_g_per_cm3": 4.63, "volume_Å3_per_atom": 16.57, "magnetic_order": "none", "dimensions_of_bonding": 3, "is_polar": false, "nearest_neighbours_Å": {"Ge–O": 1.75, "Sr–O": 2.53}, "neighbours": {"Sr": "6 O (4 at 2.53 and 2 at 2.65 Å)", "Ge": "4 O at 1.75 Å [GeO₄ tetrahedron]", "O1": "6 Sr at 2.65 Å", "O2": "1 Ge at 1.75 Å and 3 Sr at 2.53 Å"}, "shortest_distances_of_other_pairs_Å": {"Sr–Sr": 3.75, "Sr–Ge": 3.75}, "lowest_mixture_of_other_formulas": [{"formula": "Sr2GeO4", "space_group": "Pna2_1", "share_of_atoms": 0.778, "formation_energy_eV_per_atom": -2.746, "structure_is_from": "the Materials Project"}, {"formula": "SrO", "space_group": "Fm-3m", "share_of_atoms": 0.222, "formation_energy_eV_per_atom": -2.976, "structure_is_from": "the Materials Project"}], "energy_above_that_mixture_meV_per_atom": 74}, "structure": {"cell": {"a": 5.303}, "sites": [["Sr", "3c", 0, 0.5, 0.5], ["Ge", "1a", 0, 0, 0], ["O", "1b", 0.5, 0.5, 0.5], ["O", "4e", 0.1909, 0.1909, 0.1909]], "relaxed_in": "r²SCAN", "before_relaxation": {"source": "a calculated one from the Open Quantum Materials Database", "space_group": "P-43m", "cell": {"a": 5.293}, "sites": [["Sr", "3c", 0, 0.5, 0.5], ["Ge", "1a", 0, 0, 0], ["O", "1b", 0.5, 0.5, 0.5], ["O", "4e", 0.1926, 0.1926, 0.1926]]}}, "notes_on_the_results": {"notes": ["Through its 6 O, Sr shares edges with 8 Sr, and corners with 2 Sr (Sr–O–Sr 180°) and 4 Ge. Through its 4 O, Ge shares corners with 12 Sr.", "Another structure of this formula, one from the Materials Project in space group P4/ncc, lies 68 meV per atom below the crystal. That structure has a formation energy of −2.791 eV per atom and 15.5 Å³ per atom, and is listed with 36 atoms in its primitive cell. On its own mesh of k-points, that structure's gap is 3.7 eV in r²SCAN.", "No moments survive from a start with parallel spins.", "The band gap is direct, at Γ."]}, "run_times": {"relaxation_and_ground_state": ["The learned potential PET-MAD, first guess at the structure, which DFT may not use (9 atoms): 9 s on 4 vCPUs (AMD EPYC).", "r²SCAN single point, 2 runs (9 atoms): 9 s (54 k-points, spin-polarised) and 9 s (256 k-points) on 4 vCPUs (AMD EPYC).", "r²SCAN relaxation (9 atoms, 54 k-points, 5 steps): 10 s on 4 vCPUs (AMD EPYC).", "r²SCAN single point with band energies, 2 runs (9 atoms, 54 k-points): 6 s (bands at 2 k-points) and 11 s (bands at 36 k-points) on 4 vCPUs (AMD EPYC).", "Together these used 3.6 vCPU-minutes."]}}